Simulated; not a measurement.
{"material": "monolayer HfSe₂ on TaS₂", "family": "contacts to monolayer semiconductors", "design": {"channel": "HfSe2", "contact": "TaS2", "face": null}, "system": "monolayer HfSe₂ on TaS₂", "channel": "HfSe₂", "contact": "TaS₂", "contact_structure": "2H", "contact_face": "(0001)", "method": "One unstrained sheet on a slab of the contact, relaxed in r²SCAN+rVV10 by our DFT code, with 0.1 eV of Gaussian smearing, from a structure that the learned potential PET-MAD had chosen and relaxed. The free sheet's HSE06 band edges, with spin–orbit shifts from r²SCAN in VASP, are placed by the electrostatic potential at the sheet's innermost atoms. The values are the cells' weighted mean.", "check_against_measurements": {"summary": "Against published spectra of 18 monolayers on clean conductors (such as those of Bruix et al.), hole barriers were 0.20 eV off (root mean square, and 0.64 at worst), and the change from one channel to another 0.13 eV off, while three monolayer transistors' electron barriers (Xing et al. and Liu et al.) were 0.16 to 0.63 eV under the calculated ones. The change from one contact to another is much less sure: in those spectra it was 0.23 eV off, no better than predicting no change (0.20), and in devices, mostly of thicker flakes that were calculated as one sheet, it was 0.34 eV off against 0.42, a gain that rests on one laboratory's series, with only 5 of 14 large calculated changes measured at half their size or more. One more measured contact gave no result, as its relaxation didn't settle. A later comparison, with one spectrum each of MoSSe, WSSe, PtTe₂, phosphorene, arsenene and PbI₂ (such as that of Sakano et al.), was worse: their hole barriers were 0.38 eV off (0.73 for phosphorene), and a change of channel 0.41 eV, against 0.73 for predicting none. Beyond those, only the dichalcogenides of Mo and W, PtSe₂, InSe and GaSe were compared. The other properties, the metallic compounds and most of the other contacts weren't.", "properties": {"electron barrier": {"bar": "missed, with an error of 0.23 eV in a change of contact in spectra, against 0.20 for predicting no change, though it met the bar in devices and, over all the spectra, for a change of channel", "least_change_taken_as_resolved": "0.45 eV"}, "hole barrier": {"bar": "missed, with an error of 0.23 eV in a change of contact in spectra, against 0.20 for predicting no change, though it met the bar in devices and, over all the spectra, for a change of channel", "least_change_taken_as_resolved": "0.45 eV"}}, "failed": {"a barrier's change between two contacts, against spectra": "an error in a change of 0.23 eV, against a bar of 0.40 and 0.20 for predicting no change, though it beat that against devices"}}, "limits": "This is an ideal, clean and static contact to an undoped sheet, unlike a metal that is evaporated straight onto one. The free sheet's edges are moved rigidly, which leaves out the contact's screening of the gap and the mixing of their states. Barriers read from transistors can be far lower. Only pure Fe, Co and Ni have spin, and no charge density wave is looked for, though a contact's free top layer can relax into one. The sheet can shift one thin slab's work function by up to about 0.3 eV.", "definitions": "The electron barrier is the sheet's conduction edge less the Fermi level, and the hole barrier the Fermi level less its valence edge. The spacing is between the two facing planes of atoms. The work of separation parts the two without letting either relax.", "free_sheet": {"structure": "1T", "lattice_A": [3.754, 3.754], "ionisation_energy_eV": 5.908, "electron_affinity_eV": 4.772}, "values": {"electron_barrier_eV": 1.111, "hole_barrier_eV": 0.025, "work_function_of_slab_underside_eV": 6.121, "vacuum_level_change_on_adding_sheet_eV": -0.245, "rigid_work_of_separation_J_per_m2": 0.267, "spacing_between_outer_planes_A": 3.328}, "cells": [{"contact_thickness": "2 layers", "contact_strains": [-0.0036, -0.0036], "area_A2": 85.45, "weight": 1, "values": {"electron_barrier_eV": 1.111, "hole_barrier_eV": 0.025, "work_function_of_slab_underside_eV": 6.121, "vacuum_level_change_on_adding_sheet_eV": -0.245, "rigid_work_of_separation_J_per_m2": 0.267, "spacing_between_outer_planes_A": 3.328}, "largest_force_eV_per_A": 0.032, "structure_from_learned_potential": {"cell_A": [[-1.877, 9.754, 0.0], [-7.509, -6.503, 0.0], [0.0, 0.0, 29.895]], "symbols": ["Hf", "Se", "Se", "Hf", "Se", "Se", "Hf", "Se", "Se", "Hf", "Se", "Se", "Hf", "Se", "Se", "Hf", "Se", "Se", "Hf", "Se", "Se", "S", "S", "S", "S", "S", "S", "S", "S", "S", "Ta", "Ta", "Ta", "Ta", "Ta", "Ta", "Ta", "Ta", "Ta", "S", "S", "S", "S", "S", "S", "S", "S", "S", "S", "S", "S", "S", "S", "S", "S", "S", "S", "Ta", "Ta", "Ta", "Ta", "Ta", "Ta", "Ta", "Ta", "Ta", "S", "S", "S", "S", "S", "S", "S", "S", "S"], "positions_A": [[-5.834, -3.037, 21.329], [-5.834, -0.864, 22.883], [-3.955, -1.951, 19.78], [-7.712, 0.217, 21.326], [-7.713, 2.384, 22.894], [-5.824, 1.302, 19.788], [-3.954, 0.214, 21.334], [-3.954, 2.384, 22.896], [-2.07, 1.306, 19.789], [-5.836, 3.465, 21.346], [-5.835, 5.644, 22.891], [-3.958, 4.553, 19.806], [-0.202, 0.214, 21.337], [-0.196, 2.389, 22.893], [1.676, 1.293, 19.787], [-2.076, 3.467, 21.343], [-2.074, 5.644, 22.89], [-0.202, 4.556, 19.779], [-3.956, 6.722, 21.336], [-3.956, 8.891, 22.893], [-2.082, 7.809, 19.778], [-1.258, 6.511, 16.402], [-3.762, 4.345, 16.375], [-0.638, 3.259, 16.399], [-6.268, 2.19, 16.387], [-3.146, 1.097, 16.391], [-0.009, 0.015, 16.407], [-5.642, -1.069, 16.409], [-4.384, 7.597, 16.4], [-6.886, 5.436, 16.395], [-1.879, 4.707, 14.834], [-4.392, 2.535, 14.824], [-1.261, 1.452, 14.841], [-6.892, 0.369, 14.842], [-3.767, -0.717, 14.843], [-2.509, 7.959, 14.846], [-6.268, -2.877, 14.844], [-5.017, 5.796, 14.831], [-7.524, 3.627, 14.837], [-1.261, 6.518, 13.281], [-3.764, 4.349, 13.272], [-0.634, 3.261, 13.28], [-6.274, 2.177, 13.276], [-3.137, 1.09, 13.277], [-0.013, 0.01, 13.282], [-5.643, -1.073, 13.283], [-4.389, 7.602, 13.28], [-6.898, 5.433, 13.278], [-7.509, -1.445, 10.118], [-2.503, 2.89, 10.118], [-6.883, -4.697, 10.118], [-5.006, 0.722, 10.118], [-1.877, -0.361, 10.118], [-8.135, 1.806, 10.118], [-4.38, -2.529, 10.118], [-3.129, 6.142, 10.118], [-5.632, 3.974, 10.118], [-1.877, 4.697, 8.565], [-4.38, 2.529, 8.565], [-1.252, 1.445, 8.565], [-6.883, 0.361, 8.565], [-3.754, -0.722, 8.565], [-2.503, 7.948, 8.565], [-6.257, -2.89, 8.565], [-5.006, 5.78, 8.565], [-7.509, 3.613, 8.565], [-7.509, -1.445, 7.0], [-2.503, 2.89, 7.0], [-6.883, -4.697, 7.0], [-5.006, 0.722, 7.0], [-1.877, -0.361, 7.0], [-8.135, 1.806, 7.0], [-4.38, -2.529, 7.0], [-3.129, 6.142, 7.0], [-5.632, 3.974, 7.0]]}, "structure_after_dft": {"cell_A": [[-1.877, 9.754, 0.0], [-7.509, -6.503, 0.0], [0.0, 0.0, 29.895]], "symbols": ["Hf", "Se", "Se", "Hf", "Se", "Se", "Hf", "Se", "Se", "Hf", "Se", "Se", "Hf", "Se", "Se", "Hf", "Se", "Se", "Hf", "Se", "Se", "S", "S", "S", "S", "S", "S", "S", "S", "S", "Ta", "Ta", "Ta", "Ta", "Ta", "Ta", "Ta", "Ta", "Ta", "S", "S", "S", "S", "S", "S", "S", "S", "S", "S", "S", "S", "S", "S", "S", "S", "S", "S", "Ta", "Ta", "Ta", "Ta", "Ta", "Ta", "Ta", "Ta", "Ta", "S", "S", "S", "S", "S", "S", "S", "S", "S"], "positions_A": [[-5.824, -3.02, 21.22], [-5.824, -0.856, 22.786], [-3.946, -1.936, 19.67], [-7.699, 0.232, 21.224], [-7.698, 2.396, 22.792], [-5.816, 1.311, 19.676], [-3.946, 0.229, 21.232], [-3.945, 2.398, 22.79], [-2.059, 1.318, 19.682], [-5.824, 3.483, 21.234], [-5.829, 5.653, 22.788], [-3.948, 4.57, 19.688], [-0.191, 0.231, 21.24], [-0.188, 2.405, 22.791], [1.682, 1.307, 19.674], [-2.067, 3.484, 21.234], [-2.064, 5.654, 22.79], [-0.193, 4.572, 19.666], [-3.945, 6.736, 21.236], [-3.948, 8.901, 22.795], [-2.073, 7.823, 19.674], [-1.269, 6.517, 16.357], [-3.756, 4.324, 16.288], [-0.636, 3.209, 16.357], [-6.263, 2.177, 16.307], [-3.139, 1.077, 16.372], [-0.004, -0.003, 16.38], [-5.608, -1.08, 16.377], [-4.374, 7.585, 16.38], [-6.874, 5.417, 16.315], [-1.797, 4.703, 14.786], [-4.346, 2.469, 14.772], [-1.279, 1.396, 14.793], [-6.897, 0.281, 14.795], [-3.72, -0.723, 14.797], [-2.533, 7.974, 14.796], [-6.301, -2.827, 14.8], [-4.987, 5.841, 14.781], [-7.569, 3.604, 14.787], [-1.268, 6.525, 13.236], [-3.756, 4.331, 13.258], [-0.629, 3.213, 13.236], [-6.268, 2.166, 13.26], [-3.127, 1.066, 13.203], [-0.007, -0.005, 13.215], [-5.605, -1.084, 13.23], [-4.378, 7.594, 13.209], [-6.886, 5.417, 13.265], [-7.509, -1.445, 10.249], [-2.503, 2.89, 10.249], [-6.883, -4.697, 10.249], [-5.006, 0.722, 10.249], [-1.877, -0.361, 10.249], [-8.135, 1.806, 10.249], [-4.38, -2.529, 10.249], [-3.129, 6.142, 10.249], [-5.632, 3.974, 10.249], [-1.877, 4.697, 8.696], [-4.38, 2.529, 8.696], [-1.252, 1.445, 8.696], [-6.883, 0.361, 8.696], [-3.754, -0.722, 8.696], [-2.503, 7.948, 8.696], [-6.257, -2.89, 8.696], [-5.006, 5.78, 8.696], [-7.509, 3.613, 8.696], [-7.509, -1.445, 7.136], [-2.503, 2.89, 7.136], [-6.883, -4.697, 7.136], [-5.006, 0.722, 7.136], [-1.877, -0.361, 7.136], [-8.135, 1.806, 7.136], [-4.38, -2.529, 7.136], [-3.129, 6.142, 7.136], [-5.632, 3.974, 7.136]]}}], "notes_on_the_results": {"notes": ["the contact's top layer has distorted, by up to 0.08 Å, as in a charge density wave that fits this cell or by the sheet's pull, while the slab's bottom was held flat, so the barriers and the step in the vacuum level include any change that this makes in the contact", "in the slab's own method the sheet's valence edge lies at −0.02 eV from the Fermi level, so with 0.1 eV of smearing holes enter that band and hold the Fermi level there; the hole barrier uses HSE06's edge with its spin–orbit shift, which lies at −0.01 eV from that one"]}, "run_times": ["starting structure from the learned potential PET-MAD (75 atoms): 31 s on 16 vCPUs (AMD EPYC).", "r²SCAN+rVV10 relaxation in our DFT code (75 atoms): 1,015 s on 16 vCPUs (AMD EPYC).", "r²SCAN+rVV10 single point in our DFT code (75 atoms): 132 s on 60 vCPUs (AMD EPYC).", "r²SCAN+rVV10 single points on the whole and its two parts in our DFT code (75 atoms): 120 s on 16 vCPUs (AMD EPYC)."]}